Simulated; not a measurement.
{"series": "A free film of polar orthorhombic (Pca2₁) ZrO2 with (010) faces, 4 layers of cations thick, at its crystal's own lattice, with both faces ended alike", "what_changes": "the ending", "about": "These values are gathered from the members' own records, and the series may have further members that aren't given here. A pair of members is compared in the methods that have both. The methods disagree on it if two put it in opposite orders, each by more than any stated margin, and it's otherwise too close to tell if one is within that margin. Signs are counted likewise. A percentage is null where the mean size is within the margin. Agreement between methods doesn't show that they're right.", "quantities": [{"quantity": "the film's gap, in eV", "methods_and_checks": [{"for": ["bare"], "about": "Single points, in VASP unless another code is named, on r²SCAN+rVV10 structures that the learned potential PET-MAD searched, at 0 K with static nuclei. One-shot HSE06 is HSE06's energy and levels on r²SCAN+rVV10's orbitals, without self-consistency. The crystals' ionisation energies in HSE06, one-shot or self-consistent, against 9 from photoemission on oxides and GaN: 7% off on average (our mark is 10%), and 3 are too large in size; the changes between them are 71% off (mark 50%), and 24 of 27 go the right way. This missed our marks. A search with twice the effort, from another seed, found a lower form, by over 0.02 J/m², in 0 of 40 bare films that keep their phase. The largest gain was 0.00 J/m², or 0% of their mean surface energy. The records give the forms so found, but a film with no such start may have missed as much. One-shot gaps are wider than self-consistent ones by 10% in TiO2, 32% in CeO2, and within 5% of them in our other compounds that had both."}, {"for": ["2 × (H2O taken up) on each face"], "about": "Single points, in VASP unless another code is named, on r²SCAN+rVV10 structures that the learned potential PET-MAD searched, at 0 K with static nuclei. One-shot HSE06 is HSE06's energy and levels on r²SCAN+rVV10's orbitals, without self-consistency. The crystals' ionisation energies in HSE06, one-shot or self-consistent, against 9 from photoemission on oxides and GaN: 7% off on average (our mark is 10%), and 3 are too large in size; the changes between them are 71% off (mark 50%), and 24 of 27 go the right way. This missed our marks. A search with twice the effort, from another seed, found a lower form, by over 0.02 J/m², in 3 of 34 films with an ending or moved ions that keep their phase. The largest gain was 0.09 J/m², or 8% of their mean surface energy. The records give the forms so found, but a film with no such start may have missed as much. With hydrogen on the faces, the levels depend on which of several nearly tied arrangements is lowest. In 33 of our first 94 watered films with several forms, those within 0.1 eV of each other differed by over 0.5 eV in the vacuum's step, and by up to 1.9 eV, or 30% of an ionisation energy. One-shot gaps are wider than self-consistent ones by 10% in TiO2, 32% in CeO2, and within 5% of them in our other compounds that had both."}, {"for": ["2 × (O replaced by 2 F) on each face"], "about": "Single points, in VASP unless another code is named, on r²SCAN+rVV10 structures that the learned potential PET-MAD searched, at 0 K with static nuclei. One-shot HSE06 is HSE06's energy and levels on r²SCAN+rVV10's orbitals, without self-consistency. The crystals' ionisation energies in HSE06, one-shot or self-consistent, against 9 from photoemission on oxides and GaN: 7% off on average (our mark is 10%), and 3 are too large in size; the changes between them are 71% off (mark 50%), and 24 of 27 go the right way. This missed our marks. A search with twice the effort, from another seed, found a lower form, by over 0.02 J/m², in 3 of 34 films with an ending or moved ions that keep their phase. The largest gain was 0.09 J/m², or 8% of their mean surface energy. The records give the forms so found, but a film with no such start may have missed as much. One-shot gaps are wider than self-consistent ones by 10% in TiO2, 32% in CeO2, and within 5% of them in our other compounds that had both."}], "members": [{"member": "bare", "note": "A film that we count as having left this phase is 0.32 J/m² lower in r²SCAN+rVV10. Any faces with which it leaves its phase are passed over, so its faces needn't be those that it has at other thicknesses.", "r²SCAN+rVV10": 4.11, "one-shot HSE06": 5.26, "HSE06": 5.16}, {"member": "2 × (H2O taken up) on each face", "note": "A film that we count as having left this phase is 0.01 J/m² lower in r²SCAN+rVV10. It lies on another cut of the crystal than the one that breaks the fewest bonds, on which it ended higher or left its phase. Like films may lie on either cut, and a difference between them can be mainly due to that. The bare film that its change counts from lies on another cut of the crystal, so that change includes rearranging the film from one cut to the other. The bare film that its change counts from is only metastable, 0.32 J/m² over one that has left the phase, in r²SCAN+rVV10.", "r²SCAN+rVV10": 4.44, "one-shot HSE06": 5.68, "HSE06": 5.59}, {"member": "2 × (O replaced by 2 F) on each face", "note": "It lies on another cut of the crystal than the one that breaks the fewest bonds, on which it ended higher or left its phase. Like films may lie on either cut, and a difference between them can be mainly due to that. The bare film that its change counts from lies on another cut of the crystal, so that change includes rearranging the film from one cut to the other. The bare film that its change counts from is only metastable, 0.32 J/m² over one that has left the phase, in r²SCAN+rVV10.", "r²SCAN+rVV10": 4.53, "one-shot HSE06": 5.81, "HSE06": 5.7}], "agreement": {"margin": 0.05, "all methods": {"on_each_member's_sign": {"agree": 3, "disagree": 0}, "on_each_pair's_order": {"agree": 3, "disagree": 0}}, "one-shot HSE06 against r²SCAN+rVV10": {"on_each_member's_sign": {"agree": 3, "disagree": 0}, "on_each_pair's_order": {"agree": 3, "disagree": 0}, "mean_difference": 1.22, "mean_absolute_difference_as_percent_of_the_mean_size": 28.1, "mean_absolute_difference_in_changes_between_members_as_percent_of_their_mean_size": 31.0}, "HSE06 against r²SCAN+rVV10": {"on_each_member's_sign": {"agree": 3, "disagree": 0}, "on_each_pair's_order": {"agree": 3, "disagree": 0}, "mean_difference": 1.12, "mean_absolute_difference_as_percent_of_the_mean_size": 25.8, "mean_absolute_difference_in_changes_between_members_as_percent_of_their_mean_size": 28.6}}}, {"quantity": "the crystal's ionisation energy through the film's faces, as their mean, in eV", "methods_and_checks": [{"for": ["bare"], "about": "Single points, in VASP unless another code is named, on r²SCAN+rVV10 structures that the learned potential PET-MAD searched, at 0 K with static nuclei. One-shot HSE06 is HSE06's energy and levels on r²SCAN+rVV10's orbitals, without self-consistency. The crystals' ionisation energies in HSE06, one-shot or self-consistent, against 9 from photoemission on oxides and GaN: 7% off on average (our mark is 10%), and 3 are too large in size; the changes between them are 71% off (mark 50%), and 24 of 27 go the right way. This missed our marks. A search with twice the effort, from another seed, found a lower form, by over 0.02 J/m², in 0 of 40 bare films that keep their phase. The largest gain was 0.00 J/m², or 0% of their mean surface energy. The records give the forms so found, but a film with no such start may have missed as much. One-shot gaps are wider than self-consistent ones by 10% in TiO2, 32% in CeO2, and within 5% of them in our other compounds that had both."}, {"for": ["2 × (H2O taken up) on each face"], "about": "Single points, in VASP unless another code is named, on r²SCAN+rVV10 structures that the learned potential PET-MAD searched, at 0 K with static nuclei. One-shot HSE06 is HSE06's energy and levels on r²SCAN+rVV10's orbitals, without self-consistency. The crystals' ionisation energies in HSE06, one-shot or self-consistent, against 9 from photoemission on oxides and GaN: 7% off on average (our mark is 10%), and 3 are too large in size; the changes between them are 71% off (mark 50%), and 24 of 27 go the right way. This missed our marks. A search with twice the effort, from another seed, found a lower form, by over 0.02 J/m², in 3 of 34 films with an ending or moved ions that keep their phase. The largest gain was 0.09 J/m², or 8% of their mean surface energy. The records give the forms so found, but a film with no such start may have missed as much. With hydrogen on the faces, the levels depend on which of several nearly tied arrangements is lowest. In 33 of our first 94 watered films with several forms, those within 0.1 eV of each other differed by over 0.5 eV in the vacuum's step, and by up to 1.9 eV, or 30% of an ionisation energy. One-shot gaps are wider than self-consistent ones by 10% in TiO2, 32% in CeO2, and within 5% of them in our other compounds that had both."}, {"for": ["2 × (O replaced by 2 F) on each face"], "about": "Single points, in VASP unless another code is named, on r²SCAN+rVV10 structures that the learned potential PET-MAD searched, at 0 K with static nuclei. One-shot HSE06 is HSE06's energy and levels on r²SCAN+rVV10's orbitals, without self-consistency. The crystals' ionisation energies in HSE06, one-shot or self-consistent, against 9 from photoemission on oxides and GaN: 7% off on average (our mark is 10%), and 3 are too large in size; the changes between them are 71% off (mark 50%), and 24 of 27 go the right way. This missed our marks. A search with twice the effort, from another seed, found a lower form, by over 0.02 J/m², in 3 of 34 films with an ending or moved ions that keep their phase. The largest gain was 0.09 J/m², or 8% of their mean surface energy. The records give the forms so found, but a film with no such start may have missed as much. One-shot gaps are wider than self-consistent ones by 10% in TiO2, 32% in CeO2, and within 5% of them in our other compounds that had both."}], "members": [{"member": "bare", "note": "A film that we count as having left this phase is 0.32 J/m² lower in r²SCAN+rVV10. Any faces with which it leaves its phase are passed over, so its faces needn't be those that it has at other thicknesses.", "r²SCAN+rVV10": 7.63, "one-shot HSE06": 8.38, "HSE06": 8.4}, {"member": "2 × (H2O taken up) on each face", "note": "A film that we count as having left this phase is 0.01 J/m² lower in r²SCAN+rVV10. It lies on another cut of the crystal than the one that breaks the fewest bonds, on which it ended higher or left its phase. Like films may lie on either cut, and a difference between them can be mainly due to that. The bare film that its change counts from lies on another cut of the crystal, so that change includes rearranging the film from one cut to the other. The bare film that its change counts from is only metastable, 0.32 J/m² over one that has left the phase, in r²SCAN+rVV10.", "r²SCAN+rVV10": 5.69, "one-shot HSE06": 6.44, "HSE06": 6.42}, {"member": "2 × (O replaced by 2 F) on each face", "note": "It lies on another cut of the crystal than the one that breaks the fewest bonds, on which it ended higher or left its phase. Like films may lie on either cut, and a difference between them can be mainly due to that. The bare film that its change counts from lies on another cut of the crystal, so that change includes rearranging the film from one cut to the other. The bare film that its change counts from is only metastable, 0.32 J/m² over one that has left the phase, in r²SCAN+rVV10.", "r²SCAN+rVV10": 8.16, "one-shot HSE06": 8.91, "HSE06": 8.96}], "agreement": {"margin": 0.05, "all methods": {"on_each_member's_sign": {"agree": 3, "disagree": 0}, "on_each_pair's_order": {"agree": 3, "disagree": 0}}, "one-shot HSE06 against r²SCAN+rVV10": {"on_each_member's_sign": {"agree": 3, "disagree": 0}, "on_each_pair's_order": {"agree": 3, "disagree": 0}, "mean_difference": 0.75, "mean_absolute_difference_as_percent_of_the_mean_size": 10.5, "mean_absolute_difference_in_changes_between_members_as_percent_of_their_mean_size": 0.0}, "HSE06 against r²SCAN+rVV10": {"on_each_member's_sign": {"agree": 3, "disagree": 0}, "on_each_pair's_order": {"agree": 3, "disagree": 0}, "mean_difference": 0.767, "mean_absolute_difference_as_percent_of_the_mean_size": 10.7, "mean_absolute_difference_in_changes_between_members_as_percent_of_their_mean_size": 2.8}}}, {"quantity": "the mean surface stress, in N/m", "methods_and_checks": [{"for": ["bare"], "about": "Single points, in VASP unless another code is named, on r²SCAN+rVV10 structures that the learned potential PET-MAD searched, at 0 K with static nuclei. One-shot HSE06 is HSE06's energy and levels on r²SCAN+rVV10's orbitals, without self-consistency. It hasn't been checked against measurements. A search with twice the effort, from another seed, found a lower form, by over 0.02 J/m², in 0 of 40 bare films that keep their phase. The largest gain was 0.00 J/m², or 0% of their mean surface energy. The records give the forms so found, but a film with no such start may have missed as much."}, {"for": ["2 × (H2O taken up) on each face", "2 × (O replaced by 2 F) on each face"], "about": "Single points, in VASP unless another code is named, on r²SCAN+rVV10 structures that the learned potential PET-MAD searched, at 0 K with static nuclei. One-shot HSE06 is HSE06's energy and levels on r²SCAN+rVV10's orbitals, without self-consistency. It hasn't been checked against measurements. A search with twice the effort, from another seed, found a lower form, by over 0.02 J/m², in 3 of 34 films with an ending or moved ions that keep their phase. The largest gain was 0.09 J/m², or 8% of their mean surface energy. The records give the forms so found, but a film with no such start may have missed as much."}], "members": [{"member": "bare", "note": "A film that we count as having left this phase is 0.32 J/m² lower in r²SCAN+rVV10. Any faces with which it leaves its phase are passed over, so its faces needn't be those that it has at other thicknesses.", "r²SCAN+rVV10": -0.74}, {"member": "2 × (H2O taken up) on each face", "note": "A film that we count as having left this phase is 0.01 J/m² lower in r²SCAN+rVV10. It lies on another cut of the crystal than the one that breaks the fewest bonds, on which it ended higher or left its phase. Like films may lie on either cut, and a difference between them can be mainly due to that. The bare film that its change counts from lies on another cut of the crystal, so that change includes rearranging the film from one cut to the other. The bare film that its change counts from is only metastable, 0.32 J/m² over one that has left the phase, in r²SCAN+rVV10.", "r²SCAN+rVV10": -0.93}, {"member": "2 × (O replaced by 2 F) on each face", "note": "It lies on another cut of the crystal than the one that breaks the fewest bonds, on which it ended higher or left its phase. Like films may lie on either cut, and a difference between them can be mainly due to that. The bare film that its change counts from lies on another cut of the crystal, so that change includes rearranging the film from one cut to the other. The bare film that its change counts from is only metastable, 0.32 J/m² over one that has left the phase, in r²SCAN+rVV10.", "r²SCAN+rVV10": 0.61}]}, {"quantity": "the polar shift in the film's middle, as a percentage of the crystal's", "methods_and_checks": [{"for": ["bare"], "about": "Single points, in VASP unless another code is named, on r²SCAN+rVV10 structures that the learned potential PET-MAD searched, at 0 K with static nuclei. One-shot HSE06 is HSE06's energy and levels on r²SCAN+rVV10's orbitals, without self-consistency. It hasn't been checked against measurements. A search with twice the effort, from another seed, found a lower form, by over 0.02 J/m², in 0 of 40 bare films that keep their phase. The largest gain was 0.00 J/m², or 0% of their mean surface energy. The records give the forms so found, but a film with no such start may have missed as much."}, {"for": ["2 × (H2O taken up) on each face"], "about": "Single points, in VASP unless another code is named, on r²SCAN+rVV10 structures that the learned potential PET-MAD searched, at 0 K with static nuclei. One-shot HSE06 is HSE06's energy and levels on r²SCAN+rVV10's orbitals, without self-consistency. It hasn't been checked against measurements. A search with twice the effort, from another seed, found a lower form, by over 0.02 J/m², in 3 of 34 films with an ending or moved ions that keep their phase. The largest gain was 0.09 J/m², or 8% of their mean surface energy. The records give the forms so found, but a film with no such start may have missed as much. With hydrogen on the faces, the levels depend on which of several nearly tied arrangements is lowest. In 33 of our first 94 watered films with several forms, those within 0.1 eV of each other differed by over 0.5 eV in the vacuum's step, and by up to 1.9 eV, or 30% of an ionisation energy."}, {"for": ["2 × (O replaced by 2 F) on each face"], "about": "Single points, in VASP unless another code is named, on r²SCAN+rVV10 structures that the learned potential PET-MAD searched, at 0 K with static nuclei. One-shot HSE06 is HSE06's energy and levels on r²SCAN+rVV10's orbitals, without self-consistency. It hasn't been checked against measurements. A search with twice the effort, from another seed, found a lower form, by over 0.02 J/m², in 3 of 34 films with an ending or moved ions that keep their phase. The largest gain was 0.09 J/m², or 8% of their mean surface energy. The records give the forms so found, but a film with no such start may have missed as much."}], "members": [{"member": "bare", "note": "A film that we count as having left this phase is 0.32 J/m² lower in r²SCAN+rVV10. Any faces with which it leaves its phase are passed over, so its faces needn't be those that it has at other thicknesses.", "r²SCAN+rVV10": 112.0}, {"member": "2 × (H2O taken up) on each face", "note": "A film that we count as having left this phase is 0.01 J/m² lower in r²SCAN+rVV10. It lies on another cut of the crystal than the one that breaks the fewest bonds, on which it ended higher or left its phase. Like films may lie on either cut, and a difference between them can be mainly due to that. The bare film that its change counts from lies on another cut of the crystal, so that change includes rearranging the film from one cut to the other. The bare film that its change counts from is only metastable, 0.32 J/m² over one that has left the phase, in r²SCAN+rVV10.", "r²SCAN+rVV10": 81.0}, {"member": "2 × (O replaced by 2 F) on each face", "note": "It lies on another cut of the crystal than the one that breaks the fewest bonds, on which it ended higher or left its phase. Like films may lie on either cut, and a difference between them can be mainly due to that. The bare film that its change counts from lies on another cut of the crystal, so that change includes rearranging the film from one cut to the other. The bare film that its change counts from is only metastable, 0.32 J/m² over one that has left the phase, in r²SCAN+rVV10.", "r²SCAN+rVV10": 92.0}]}]}